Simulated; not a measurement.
{"formula": "CoF2", "space_group": "P4_2/mnm", "property": "magnetic ground state among collinear orders", "method": {"name": "r²SCAN+U (U = 2.3 eV on Co)", "program": "dft", "known_error": "On oxides and halides with a U in our tests, it told rightly whether a magnet has a net moment or is an antiferromagnet in 158 of 184, missed measured ordered moments by 0.3 μB on average, and gave an order to 10 of 11 that really have none."}, "notes": ["The moments are spins alone, and a site's is that within a sphere whose radius is about 0.4 of its atom's shortest bond.", "In our tests on five chlorides and bromides, the gap in r²SCAN with a U was up to 1.5 eV too narrow. We have tested no fluoride, whose gap may be several eV too narrow."], "caution": "Some of these results are doubtful; see the notes after them.", "structure": {"cell": {"a": 4.684, "c": 3.2}, "sites": [["Co", "2a", 0, 0, 0], ["F", "4f", 0.3046, 0.3046, 0]], "relaxed_in": "r²SCAN+U (U = 2.3 eV on Co)", "starting_structure": "a measured one from the Crystallography Open Database"}, "values": {"magnetic_order": "antiferromagnetic", "kind_of_order_is_decided_in_this_method": true, "net_moment_μB_per_formula_unit": 0.0, "site_moments_μB": {"Co": [2.64, -2.64]}, "list_of_orders": [{"order": "the ground state's order (spins opposed in none of the Co–Co pairs at 3.20 Å, all at 3.68 Å and none at 4.68 Å)", "energy_meV_per_magnetic_atom": -12.4}, {"order": "spins opposed in half of the Co–Co pairs at 3.20 Å, 3/4 at 3.68 Å and none at 4.68 Å", "energy_meV_per_magnetic_atom": -10.1}, {"order": "spins opposed in all of the Co–Co pairs at 3.20 Å, half at 3.68 Å and half at 4.68 Å", "energy_meV_per_magnetic_atom": -7.9}, {"order": "spins opposed in all of the Co–Co pairs at 3.20 Å, half at 3.68 Å and none at 4.68 Å", "energy_meV_per_magnetic_atom": -7.6}, {"order": "parallel spins", "energy_meV_per_magnetic_atom": 0}]}, "measured": ["The measured magnetic order is antiferromagnetic, at low temperature (quoted by Chatterji et al., arXiv:1301.5788, 2013).", "The measured ordered moment of its Co atoms is 2.57 μB, at a low temperature (quoted by Chatterji and Hansen, arXiv:1106.1349, 2011).", "A real order can be non-collinear, or repeat over a longer distance than any of the few arrangements that are calculated.", "An ordered moment that is measured by neutrons includes the orbital part, and in an antiferromagnet is lowered by zero-point fluctuations of the spins, while a calculated one is the spin within a sphere."], "ground_state": {"method": "r²SCAN+U", "program": "dft", "energy_above_hull_meV_per_atom": 0}, "notes_on_the_results": {"notes": ["By their coarse meshes of k-points, the list's energies can be several meV off.", "Spins are parallel out to 3.20 Å, and opposed in all of the Co–Co pairs at 3.68 Å and in none at 4.68 Å. The spins form alternating (100) layers, 2.3 Å apart.", "This is the lowest state found from ten collinear starts. The list's distances and energies, per Co, are from rougher runs with fewer k-points, on the structure relaxed from parallel spins. With the full k-points, and relaxed only where that promised a gain, this state lies 12.3 meV per Co below parallel spins. The list leaves out further states, from −7.2 up.", "The electrons with a U may settle in several states, and this is the lowest that a search found in this cell."]}}